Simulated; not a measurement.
{"formula": "SnHPO3", "space_group": "Cc", "property": "electronic permittivity and Born charges", "method": {"name": "HSE06 perturbation theory, with the ions held, on the structure from r²SCAN+rVV10", "program": "dft", "known_error": "In our tests of HSE06 on 19 crystals without moments, the electronic permittivity was typically 2% from the measured one, and at worst 35% too low, but no tested crystal was molecular or hydrogen-bonded."}, "notes": ["The indices and the reflectance, at normal incidence, hold well below the gap and above the vibrations, and the polarisability is by Clausius and Mossotti's relation. A single permittivity is a mean over directions, and the single index and the reflectance follow from the mean electronic permittivity. The principal indices are listed lowest first, and the birefringence is their spread.", "Tensors have x along a and y in the plane of a and b, and a Born tensor is that of the atom at its site's listed position, with a row for each direction of the field. An element's sites are numbered in the structure's order.", "The structure's stability wasn't tested in HSE06.", "The values leave out spin–orbit coupling.", "The remaining notes are on the crystal's structure and ground state.", "The gap in r²SCAN+rVV10 is typically 20 to 30% too narrow, by our tests."], "structure": {"cell": {"a": 7.053, "b": 12.112, "c": 4.649, "beta": 122.48}, "sites": [["Sn", "4a", 0, 0.1333, 0], ["H", "4a", 0.055, 0.44, 0.5662], ["P", "4a", 0.3983, 0.1381, 0.8413], ["O", "4a", 0.0363, 0.2803, 0.2772], ["O", "4a", 0.2231, 0.0745, 0.5239], ["O", "4a", 0.2953, 0.1937, 0.0248]], "relaxed_in": "r²SCAN+rVV10", "starting_structure": "a measured one from the Crystallography Open Database"}, "values": {"electronic_permittivity": 3.4, "refractive_index": 1.84, "principal_refractive_indices": [1.807, 1.857, 1.867], "birefringence": 0.06, "reflectance_below_the_gap": 0.088, "electronic_polarisability_Å3_per_formula_unit": 8.89, "electronic_permittivity_tensor": [[3.42, 0, -0.1], [0, 3.45, 0], [-0.1, 0, 3.33]], "born_charges_e": [{"site": "Sn", "mean": 3.0, "tensor": [[2.89, -0.43, 0.11], [-0.28, 3.1, 0.03], [0.11, -0.33, 3.01]]}, {"site": "H", "mean": -0.32, "tensor": [[-0.32, -0.05, -0.03], [0.01, -0.29, -0.07], [-0.01, -0.01, -0.34]]}, {"site": "P", "mean": 3.4, "tensor": [[4.05, 0.22, -0.47], [0.78, 2.92, 0.51], [-0.6, 0.87, 3.21]]}, {"site": "O1", "mean": -2.06, "tensor": [[-2.23, 1.06, 0.36], [0.96, -2.6, -0.75], [0.15, -0.51, -1.34]]}, {"site": "O2", "mean": -2.01, "tensor": [[-1.27, -0.27, -0.37], [-0.31, -1.68, -0.37], [-0.36, -0.38, -3.09]]}, {"site": "O3", "mean": -2.01, "tensor": [[-3.13, 0.09, 0.4], [-0.2, -1.44, -0.46], [0.71, -0.67, -1.46]]}]}, "ground_state": {"method": "r²SCAN+rVV10", "program": "dft", "energy_above_hull_meV_per_atom": 6, "magnetic_order": "none"}, "notes_on_the_results": {"notes": ["Light that passes straight through the layers has indices of 1.807 and 1.867, which differ by 0.060."]}, "run_times": {"this_property": ["HSE06 single point (12 atoms, 16 k-points): 8 s on 16 vCPUs (AMD EPYC).", "HSE06 DFPT permittivity and Born charges with their ground state (12 atoms, 16 k-points, further k-points of its own for the field's response): 33 s on 16 vCPUs (AMD EPYC).", "Together these used 11 vCPU-minutes."]}}